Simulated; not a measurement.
{"formula": "SrCu2GeS4", "space_group": "P3_221", "property": "point defect", "of": {"defect": "N on S's site", "site": ["S", "6c", 0.1022, 0.7674, 0.5022]}, "method": {"name": "DD-RSH-CAM supercell at one k-point, with the atoms held where r²SCAN left them after a search in PBEsol, and corrected for its size", "program": "VASP 6.6.1, with our DFT code for the band gap and the permittivities, and pydefect 0.10.1 for the correction", "known_error": "Four deep acceptors' levels were 0.4 to 1.2 eV deeper than measured."}, "notes": ["Only the nearest neighbours are listed, so longer bonds may be left out.", "The remaining notes are on the crystal's structure and ground state.", "r²SCAN puts Cu's and Ag's filled d levels too high, so such a compound's gap is typically 0.6 to 1.1 eV too narrow, and can close."], "caution": "Some of these results are doubtful; see the notes after them.", "values": {"host_band_gap_eV": 3.03, "stable_charges": [0, -1], "transition_levels": [{"charges": "0/-1", "above_valence_band_eV": 1.3, "below_conduction_band_eV": 1.73}]}, "structure": {"cell": {"a": 6.138, "c": 15.208}, "sites": [["Sr", "3a", 0.4454, 0, "2/3"], ["Cu", "6c", 0.0752, 0.4237, 0.5782], ["Ge", "3b", 0.2854, 0, "1/6"], ["S", "6c", 0.0371, 0.5277, 0.948], ["S", "6c", 0.1022, 0.7674, 0.5022]], "relaxed_in": "r²SCAN", "starting_structure": "a measured one from the Crystallography Open Database"}, "ground_state": {"method": "r²SCAN", "program": "our DFT code", "energy_above_hull_meV_per_atom": 0, "magnetic_order": "none"}, "notes_on_the_results": {"notes": ["Charges from +1 to −1 were calculated, in a supercell of 72 atoms whose images lie 10.6 Å apart. There, at one mean-value k-point, away from Γ, VASP relaxed ten defect structures with PBEsol, and then, with r²SCAN, the best at each charge that the defect held. A relaxation stops, often at its first step in the second functional, once it is predicted to gain under 4 meV more in the first or 8 meV in the second, and that gain is counted. One that runs out of steps may have up to 50 meV left. The size correction (after Kumagai and Oba) uses a static permittivity of 10.7 to 11.0 by axis. Of three sites it is on the one that is lowest at a charge of −1, by 0.09 and 0.12 eV in PBEsol. Its other charges were started only there, and on another site its levels may differ. Of the four sites that S has, only three were calculated.", "VASP then ran DD-RSH-CAM on three of the defect's structures and on the perfect cell, with the atoms held. Those are the states that were stable in r²SCAN or might become so, and the hybrid hasn't tested any other charge. The valence-band top is the perfect cell's highest level, moved by r²SCAN's step from its k-point to the true top, and the gap of 3.0 eV is DD-RSH-CAM's by our DFT code. DD-RSH-CAM's share of exact exchange falls from 100% at short range to 14% at long range, which is the inverse of the crystal's electronic permittivity, and is half way between at 0.4 Å. In our tests DD-RSH-CAM gives Cu₂O its measured gap, but makes those of CuCl, CuBr and CuI 0.5 to 0.8 eV too wide.", "As the Fermi level rises through the gap, the defect's charge goes from 0 to −1. (0/−1) lies 1.30 eV above the valence-band top and 1.73 eV below the conduction-band bottom. No positive state was found to be stable in the gap.", "Counting from the valence-band top, the study from r²SCAN's energies, in HSE06's gap of 2.4 eV, has (0/−1) at 0.75 eV. That puts (0/−1) 1.64 eV below HSE06's conduction-band bottom.", "At a charge of −1, it has 1 Ge at 1.82 Å, 2 Cu at 1.98 to 2.02 Å and 2 Sr at 2.85 Å, where S had 1 Ge at 2.24 Å, 2 Cu at 2.29 to 2.34 Å and 2 Sr at 3.11 Å. At a charge of 0, with one unpaired electron and 82% of the atoms' spin on one Cu, it has 1 Ge at 1.85 Å, 2 Cu at 1.91 to 1.94 Å and 2 Sr at 3.02 to 3.15 Å, where S had 1 Ge at 2.24 Å, 2 Cu at 2.29 to 2.34 Å and 2 Sr at 3.11 Å.", "At a charge of 0, DD-RSH-CAM leaves a force of 1.3 eV/Å, net of any in the perfect cell, on an atom, so that state might gain up to some tenths of an eV by relaxing.", "The remaining notes are on the crystal's structure and ground state.", "The crystal's relaxation began in space group P3_2 with 24 atoms in the primitive cell, and ended within 0.03 Å of the higher symmetry of space group P3_221.", "An estimate puts this formula's other structure higher. It rests on a stored DFT result in ABINIT's r²SCAN, shifted by a fit to the scale of our DFT code's r²SCAN. Only the shift depends on a structure that a learned potential relaxed."]}, "run_times": {"this_property": ["Our DFT code, r²SCAN DFPT permittivity and Born charges with their ground state (24 atoms, 36 k-points, further k-points of its own for the field's response): 90 s on 16 vCPUs (AMD EPYC).", "Our DFT code, RPA@r²SCAN dielectric matrix at one q-point with its ground state (24 atoms, 4 k-points, 2,070 empty bands, 150 eV screening cutoff): 1.7 min on 16 vCPUs (AMD EPYC).", "Our DFT code, DD-RSH-CAM single point (24 atoms, 32 k-points): 3.6 min on 16 vCPUs (Intel Xeon).", "Our DFT code, DD-RSH-CAM's screened stand-in single point with band energies (24 atoms, 32 k-points, bands at 4 k-points): 7.0 min on 16 vCPUs (AMD EPYC).", "Our DFT code, r²SCAN single point, 2 runs (24 atoms): 23 s (72 k-points) and 28 s (32 k-points) on 4 vCPUs.", "Our DFT code, HSE06 single point with band energies (24 atoms, 32 k-points, bands at 4 k-points): 4.4 min on 16 vCPUs (AMD EPYC).", "Our DFT code, r²SCAN single point with band energies (24 atoms, 50 k-points, bands at 4 k-points): 16 s on 16 vCPUs (AMD EPYC).", "Our DFT code, r²SCAN DFPT Γ-point phonons, permittivity and Born charges with their ground state (24 atoms, 36 k-points, further k-points of its own for the field's response): 4.0 min on 16 vCPUs (Intel Xeon).", "pydefect, finite-size charge corrections, 17 runs: 2 to 5 s each on 4 vCPUs, summing to 47 s.", "Its runs, timed or not, include those on the perfect crystal, and the semilocal search for the defect's structures."]}}